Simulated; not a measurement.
{"material": "YAl₀.₅Sc₀.₅O₃/SrGeO₃ on SrTiO₃(001)", "family": "junctions of perovskite oxides", "design": {"substrate": "SrTiO3", "face": "001", "first": "YAl0.5Sc0.5O3", "second": "SrGeO3"}, "junction": "YAl₀.₅Sc₀.₅O₃/SrGeO₃ on SrTiO₃(001)", "structure": "perovskite", "substrate": "SrTiO₃", "face": "(001)", "method": {"program": "dft", "version": "0.2.0 for most permittivities and relaxations of superlattices", "settings": "PAW at 520 eV. Each layer is relaxed in r²SCAN as a strained bulk crystal. Its band edges are those of a dielectric-dependent hybrid, which is PBE0 with its share of exact exchange set once to the inverse of the layer's electronic permittivity in r²SCAN. r²SCAN adds the shifts from a finer k-mesh and from spin–orbit coupling. The potentials at the atoms of an r²SCAN superlattice line up the two layers, whose middles are held while the interfaces relax, and the barriers are the mean of its two interfaces'."}, "check_against_measurements": {"summary": "The barrier for holes was compared with five measured junctions (Schafranek et al., 2011; Treske et al., 2015; Baniecki et al., 2017; Kim et al., 2019; Hoffmann et al., 2026), which are too few for a verdict. Two of the five are photoemission values that their authors think 0.3 and 0.4 eV too small, and two more junctions were left out since laboratories disagree. Its mean error was 0.58 eV in a value, more than the measured values' mean size of 0.34 eV, and 0.43 eV in a change between two junctions, which beats predicting no change (0.73 eV) only through one of the five. Two barriers calculated as 1.1 eV were measured as 0.16 and 0.30 eV, and one calculated as −0.54 eV as 0.15 eV. HSE06, which hadn't been chosen beforehand, did better on the same five, with 0.37 eV in a value and 0.16 eV in a change. The barrier for electrons did worse than predicting no change, with a mean error of 1.2 eV on six junctions, whose values were derived from valence offsets and gaps, or from tunnelling fits that their authors call underestimates (Kim et al., 2017 and 2019; Cho et al., 2021). Alloys and the gaps are unchecked.", "properties": {"barrier for holes": {"bar": "missed, with too few cases, an error in a change of 0.43 eV, against a bar of 0.35 and 0.73 for predicting no change, and an error in a value of 0.58 eV, against a bar of 0.17", "least_change_taken_as_resolved": "0.75 eV"}}, "failed": {"barrier for electrons": "an error in a change of 0.83 eV, against a bar of 0.13 and 0.27 for predicting no change"}}, "warnings": "An alloy is one small ordered cell, the interfaces are undoped, and the atoms don't vibrate. Whether a layer could be grown, or would relax its strain, separate or take another structure, is untested. Each bulk layer keeps a centre of inversion, so a ferroelectric is calculated unpolarised. The superlattice's free planes can polarise. In five junctions with a titanate, barring their moves in the plane changed the r²SCAN line-up by up to 0.05 eV. Relaxed in the DFT code's r²SCAN, eleven alloys' lattice constants lay from 0.1% below to 0.8% above the interpolated ones, so an alloy's strains can be out by that much. Two B cations in equal amounts are in rock-salt order, whose gap may be far from a random alloy's. The layers share an AO plane at one interface and a BO₂ plane at the other, and the barriers are the mean of the two. Those planes leave no charge even where the cations' valences differ, so any electron gas is left out.", "definitions": "The barrier for electrons is the second layer's conduction edge less the first's, and that for holes is the first's valence edge less the second's. Of the four methods, the last is the result, and the only one that the check against measurements speaks of. The substrate only sets the lattice in the plane. Strain is positive under tension, against a lattice that in an alloy is interpolated linearly between calculated ones.", "barriers_from_the_first_layer_into_the_second_eV": {"r²SCAN": {"electrons": -3.937, "holes": -0.06}, "HSE06": {"electrons": -4.311, "holes": 0.035}, "dielectric-dependent hybrid": {"electrons": -4.438, "holes": -0.117}, "that hybrid with spin–orbit coupling": {"electrons": -4.436, "holes": -0.114}}, "calculated_alignment": "straddling (type I)", "layers": [{"material": "YAl₀.₅Sc₀.₅O₃", "is_an_ordered_model_of_an_alloy": true, "strains_along_the_cell_vectors_in_the_plane_percent": [2.16, 2.16], "principal_strains_in_the_plane_percent": [2.16, 2.16], "strain_along_the_growth_percent": -1.63, "mean_bonds_A": {"Al–O": 1.94, "Sc–O": 2.101}, "mean_B_O_B_angles_degrees": {"in the plane": 146.8, "across the plane": 142.6}, "electronic_permittivity_r2scan": 4.14, "share_of_exact_exchange": 0.242, "orbitals_of_the_edges_r2scan": {"valence": {"O 2p": 0.985, "Y 4d": 0.009}, "conduction": {"O 2s": 0.02, "O 2p": 0.062, "Al 3p": 0.012, "Sc 3d": 0.519, "Y 4d": 0.385}}, "gap_eV": {"r²SCAN": 4.874, "HSE06": 6.078, "dielectric-dependent hybrid": 6.76, "that hybrid with spin–orbit coupling": 6.756}, "structure_before_relaxing_A": {"symbols": ["O", "O", "O", "O", "O", "O", "O", "O", "O", "O", "O", "O", "Al", "Sc", "Sc", "Al", "Y", "Y", "Y", "Y"], "cell": [[5.524, 0.0, 0.0], [0.0, 5.524, 0.0], [0.0, 0.0, 7.549405]], "positions": [[1.2429, 1.5191, -0.188727], [4.0049, 1.2429, 0.188727], [1.5191, 4.2811, -0.188727], [4.2811, 4.0049, 0.188727], [0.276213, 0.0, 1.887351], [2.485787, 2.762, 1.887351], [1.2429, 1.5191, 3.963429], [4.0049, 1.2429, 3.585976], [1.5191, 4.2811, 3.963429], [4.2811, 4.0049, 3.585976], [-0.276213, 0.0, 5.662054], [3.038213, 2.762, 5.662054], [0.0, 0.0, 0.0], [2.762, 2.762, 0.0], [0.0, 0.0, 3.774702], [2.762, 2.762, 3.774702], [2.762, 0.0, 1.887351], [0.0, 2.762, 1.887351], [2.762, 0.0, 5.662054], [0.0, 2.762, 5.662054]]}, "structure_after_relaxing_A": {"symbols": ["O", "O", "O", "O", "O", "O", "O", "O", "O", "O", "O", "O", "Al", "Sc", "Sc", "Al", "Y", "Y", "Y", "Y"], "cell": [[5.524, 0.0, 0.0], [0.0, 5.524, 0.0], [-9.2e-05, 0.0, 7.52256]], "positions": [[1.029087, 1.62513, 7.10275], [3.92652, 1.04329, 0.410612], [1.597388, 4.48071, 7.111947], [4.494821, 3.89887, 0.41981], [0.596845, 0.217554, 1.788848], [2.165109, 2.979554, 1.972431], [1.164474, 1.71871, 4.171892], [3.791133, 1.13687, 3.34147], [1.732775, 4.38713, 4.181089], [4.359434, 3.80529, 3.350667], [4.927063, -0.217554, 5.733711], [3.358799, 2.544446, 5.550128], [0.0, -0.0, -0.0], [2.762, 2.762, -0.0], [-4.6e-05, -0.0, 3.76128], [2.761954, 2.762, 3.76128], [2.816941, -0.30948, 1.892931], [-0.054987, 2.45252, 1.868349], [2.706967, 0.30948, 5.629629], [0.054895, 3.07148, 5.654211]]}}, {"material": "SrGeO₃", "is_an_ordered_model_of_an_alloy": false, "strains_along_the_cell_vectors_in_the_plane_percent": [2.71, 2.71], "principal_strains_in_the_plane_percent": [2.71, 2.71], "strain_along_the_growth_percent": -1.91, "mean_bonds_A": {"Ge–O": 1.927}, "mean_B_O_B_angles_degrees": {"in the plane": 174.7, "across the plane": 171.5}, "electronic_permittivity_r2scan": 4.57, "share_of_exact_exchange": 0.219, "orbitals_of_the_edges_r2scan": {"valence": {"O 2p": 0.999}, "conduction": {"O 2s": 0.176, "O 2p": 0.274, "Ge 4s": 0.545}}, "gap_eV": {"r²SCAN": 0.878, "HSE06": 1.802, "dielectric-dependent hybrid": 2.205, "that hybrid with spin–orbit coupling": 2.206}, "structure_before_relaxing_A": {"symbols": ["O", "O", "O", "O", "O", "O", "O", "O", "O", "O", "O", "O", "Ge", "Ge", "Ge", "Ge", "Sr", "Sr", "Sr", "Sr"], "cell": [[5.524, 0.0, 0.0], [0.0, 5.524, 0.0], [0.0, 0.0, 7.484738]], "positions": [[1.2429, 1.5191, -0.18711], [4.0049, 1.2429, 0.18711], [1.5191, 4.2811, -0.18711], [4.2811, 4.0049, 0.18711], [0.276213, 0.0, 1.871184], [2.485787, 2.762, 1.871184], [1.2429, 1.5191, 3.929479], [4.0049, 1.2429, 3.555259], [1.5191, 4.2811, 3.929479], [4.2811, 4.0049, 3.555259], [-0.276213, 0.0, 5.613553], [3.038213, 2.762, 5.613553], [0.0, 0.0, 0.0], [2.762, 2.762, 0.0], [0.0, 0.0, 3.742369], [2.762, 2.762, 3.742369], [2.762, 0.0, 1.871184], [0.0, 2.762, 1.871184], [2.762, 0.0, 5.613553], [0.0, 2.762, 5.613553]]}, "structure_after_relaxing_A": {"symbols": ["O", "O", "O", "O", "O", "O", "O", "O", "O", "O", "O", "O", "Ge", "Ge", "Ge", "Ge", "Sr", "Sr", "Sr", "Sr"], "cell": [[5.524, 0.0, 0.0], [0.0, 5.524, 0.0], [0.0, 0.0, 7.460785]], "positions": [[1.381008, 1.380993, 7.370577], [4.143008, 1.381007, 0.090207], [1.380992, 4.142993, 7.370577], [4.142992, 4.143007, 0.090207], [0.1378, -4e-06, 1.865196], [2.6242, 2.761996, 1.865196], [1.381008, 1.380993, 3.8206], [4.143008, 1.381007, 3.640185], [1.380992, 4.142993, 3.8206], [4.142992, 4.143007, 3.640185], [5.3862, 4e-06, 5.595589], [2.8998, 2.762004, 5.595589], [0.0, -0.0, -0.0], [2.762, 2.762, -0.0], [0.0, -0.0, 3.730392], [2.762, 2.762, 3.730392], [2.754228, 5e-06, 1.865196], [0.007772, 2.762005, 1.865196], [2.769772, -5e-06, 5.595589], [-0.007772, 2.761995, 5.595589]]}}], "superlattice": {"thicknesses_A": {"SrGeO₃": 20.5, "YAl₀.₅Sc₀.₅O₃": 24.4}, "atoms_held": [1, 3, 6, 8, 11, 14, 17, 20, 23, 26, 29, 31, 34, 36, 39, 42, 45, 48, 51, 53, 56, 59, 63, 66, 70, 73, 76, 79, 82, 85, 89, 92, 95, 98, 102, 105, 108, 111, 115, 118], "structure_before_relaxing_A": {"symbols": ["O", "O", "O", "O", "O", "O", "O", "O", "O", "O", "O", "O", "O", "O", "O", "O", "O", "O", "O", "O", "O", "O", "O", "O", "O", "O", "O", "O", "O", "O", "O", "O", "O", "Ge", "Ge", "Ge", "Ge", "Ge", "Ge", "Ge", "Ge", "Ge", "Ge", "Ge", "Sr", "Sr", "Sr", "Sr", "Sr", "Sr", "Sr", "Sr", "Sr", "Sr", "Sr", "O", "O", "O", "O", "O", "O", "O", "O", "O", "O", "O", "O", "O", "O", "O", "O", "O", "O", "O", "O", "O", "O", "O", "O", "O", "O", "O", "O", "O", "O", "O", "O", "O", "O", "O", "O", "O", "O", "O", "Al", "Al", "Al", "Sc", "Sc", "Sc", "Sc", "Sc", "Sc", "Sc", "Al", "Al", "Al", "Y", "Y", "Y", "Y", "Y", "Y", "Y", "Y", "Y", "Y", "Y", "Y", "Y"], "cell": [[5.524, 0.0, 0.0], [0.0, 5.524, 0.0], [-0.000299, 0.0, 44.965479]], "positions": [[1.380709, 1.380993, 44.875271], [1.381008, 1.380993, 7.370577], [1.381008, 1.380993, 14.831362], [4.143008, 1.381007, 7.550992], [4.143008, 1.381007, 15.011777], [1.380693, 4.142993, 44.875271], [1.380992, 4.142993, 7.370577], [1.380992, 4.142993, 14.831362], [4.142992, 4.143007, 7.550992], [4.142992, 4.143007, 15.011777], [0.1378, 5.523996, 1.865196], [0.1378, 5.523996, 9.325981], [0.1378, 5.523996, 16.786766], [2.6242, 2.761996, 1.865196], [2.6242, 2.761996, 9.325981], [2.6242, 2.761996, 16.786766], [1.381008, 1.380993, 3.8206], [1.381008, 1.380993, 11.281385], [1.381008, 1.380993, 18.74217], [4.143008, 1.381007, 3.640185], [4.143008, 1.381007, 11.10097], [4.143008, 1.381007, 18.561755], [1.380992, 4.142993, 3.8206], [1.380992, 4.142993, 11.281385], [1.380992, 4.142993, 18.74217], [4.142992, 4.143007, 3.640185], [4.142992, 4.143007, 11.10097], [4.142992, 4.143007, 18.561755], [5.3862, 4e-06, 5.595589], [5.3862, 4e-06, 13.056374], [2.8998, 2.762004, 5.595589], [2.8998, 2.762004, 13.056374], [2.8998, 2.762004, 20.517159], [0.0, 0.0, 0.0], [0.0, 0.0, 7.460785], [0.0, 0.0, 14.92157], [2.762, 2.762, 7.460785], [2.762, 2.762, 14.92157], [0.0, 0.0, 3.730392], [0.0, 0.0, 11.191177], [0.0, 0.0, 18.651962], [2.762, 2.762, 3.730392], [2.762, 2.762, 11.191177], [2.762, 2.762, 18.651962], [2.754228, 5e-06, 1.865196], [2.754228, 5e-06, 9.325981], [2.754228, 5e-06, 16.786766], [0.007772, 2.762005, 1.865196], [0.007772, 2.762005, 9.325981], [0.007772, 2.762005, 16.786766], [2.769772, 5.523995, 5.595589], [2.769772, 5.523995, 13.056374], [5.516228, 2.761995, 5.595589], [5.516228, 2.761995, 13.056374], [5.516228, 2.761995, 20.517159], [1.029156, 1.62513, 21.977989], [1.029064, 1.62513, 29.500549], [1.028972, 1.62513, 37.023109], [3.926497, 1.04329, 22.808411], [3.926405, 1.04329, 30.330971], [3.926313, 1.04329, 37.853531], [3.92652, 1.04329, 0.410612], [1.597457, 4.48071, 21.987186], [1.597365, 4.48071, 29.509746], [1.597273, 4.48071, 37.032306], [4.494798, 3.89887, 22.817609], [4.494706, 3.89887, 30.340169], [4.494614, 3.89887, 37.862729], [4.494821, 3.89887, 0.41981], [0.596822, 0.217554, 24.186647], [0.59673, 0.217554, 31.709207], [0.596638, 0.217554, 39.231767], [2.165086, 2.979554, 24.37023], [2.164994, 2.979554, 31.89279], [2.164902, 2.979554, 39.41535], [1.164451, 1.71871, 26.569691], [1.164359, 1.71871, 34.092251], [1.164267, 1.71871, 41.614811], [3.79111, 1.13687, 25.739269], [3.791018, 1.13687, 33.261829], [3.790926, 1.13687, 40.784389], [1.732752, 4.38713, 26.578888], [1.73266, 4.38713, 34.101448], [1.732568, 4.38713, 41.624008], [4.359411, 3.80529, 25.748466], [4.359319, 3.80529, 33.271026], [4.359227, 3.80529, 40.793586], [4.927132, 5.306446, 20.60895], [4.92704, 5.306446, 28.13151], [4.926948, 5.306446, 35.65407], [4.926856, 5.306446, 43.17663], [3.358776, 2.544446, 27.947927], [3.358684, 2.544446, 35.470487], [3.358592, 2.544446, 42.993047], [-2.3e-05, 0.0, 22.397799], [-0.000115, 0.0, 29.920359], [-0.000207, 0.0, 37.442919], [2.761977, 2.762, 22.397799], [2.761885, 2.762, 29.920359], [2.761793, 2.762, 37.442919], [2.762, 2.762, 0.0], [-6.9e-05, 0.0, 26.159079], [-0.000161, 0.0, 33.681639], [-0.000253, 0.0, 41.204199], [2.761931, 2.762, 26.159079], [2.761839, 2.762, 33.681639], [2.761747, 2.762, 41.204199], [2.816918, 5.21452, 24.29073], [2.816826, 5.21452, 31.81329], [2.816734, 5.21452, 39.33585], [5.46899, 2.45252, 24.266148], [5.468898, 2.45252, 31.788708], [5.468806, 2.45252, 39.311268], [2.707036, 0.30948, 20.504868], [2.706944, 0.30948, 28.027428], [2.706852, 0.30948, 35.549988], [2.70676, 0.30948, 43.072548], [0.054872, 3.07148, 28.05201], [0.05478, 3.07148, 35.57457], [0.054688, 3.07148, 43.09713]]}, "structure_after_relaxing_A": {"symbols": ["O", "O", "O", "O", "O", "O", "O", "O", "O", "O", "O", "O", "O", "O", "O", "O", "O", "O", "O", "O", "O", "O", "O", "O", "O", "O", "O", "O", "O", "O", "O", "O", "O", "Ge", "Ge", "Ge", "Ge", "Ge", "Ge", "Ge", "Ge", "Ge", "Ge", "Ge", "Sr", "Sr", "Sr", "Sr", "Sr", "Sr", "Sr", "Sr", "Sr", "Sr", "Sr", "O", "O", "O", "O", "O", "O", "O", "O", "O", "O", "O", "O", "O", "O", "O", "O", "O", "O", "O", "O", "O", "O", "O", "O", "O", "O", "O", "O", "O", "O", "O", "O", "O", "O", "O", "O", "O", "O", "O", "Al", "Al", "Al", "Sc", "Sc", "Sc", "Sc", "Sc", "Sc", "Sc", "Al", "Al", "Al", "Y", "Y", "Y", "Y", "Y", "Y", "Y", "Y", "Y", "Y", "Y", "Y", "Y"], "cell": [[5.524, 0.0, 0.0], [0.0, 5.524, 0.0], [-0.000299, 0.0, 44.965479]], "positions": [[1.067439, 1.52831, 44.541847], [1.381008, 1.380993, 7.370577], [1.388303, 1.37868, 14.810658], [4.143008, 1.381007, 7.550992], [4.140337, 1.386178, 15.027957], [1.493422, 4.439481, 44.545548], [1.380992, 4.142993, 7.370577], [1.370965, 4.132216, 14.805304], [4.142992, 4.143007, 7.550992], [4.131975, 4.138764, 15.028015], [0.247893, 5.570232, 1.85546], [0.1378, 5.523996, 9.325981], [0.206418, 5.526284, 16.784342], [2.567074, 2.770126, 1.967083], [2.6242, 2.761996, 9.325981], [2.534077, 2.775573, 16.798168], [1.383797, 1.355538, 3.899756], [1.381008, 1.380993, 11.281385], [1.266827, 1.341616, 18.884004], [4.150212, 1.36274, 3.655], [4.143008, 1.381007, 11.10097], [4.023391, 1.299238, 18.4164], [1.36802, 4.139175, 3.8861], [1.380992, 4.142993, 11.281385], [1.591932, 4.250945, 18.899708], [4.167376, 4.144254, 3.642088], [4.142992, 4.143007, 11.10097], [4.27957, 4.069377, 18.410896], [5.364288, -0.005215, 5.619114], [5.3862, 4e-06, 13.056374], [2.921278, 2.767206, 5.606049], [2.8998, 2.762004, 13.056374], [3.070803, 2.594834, 20.394778], [-0.073818, 0.0159, -0.055892], [-0.0, 0.0, 7.460785], [8.3e-05, -0.00805, 14.926975], [2.762, 2.762, 7.460785], [2.753647, 2.761077, 14.914273], [0.017635, -0.018269, 3.746418], [-0.0, 0.0, 11.191177], [-0.098373, 0.068737, 18.676162], [2.740234, 2.742284, 3.767595], [2.762, 2.762, 11.191177], [2.8597, 2.865025, 18.625585], [2.765258, -0.042236, 1.964001], [2.754228, 5e-06, 9.325981], [2.719096, -0.003103, 16.754769], [0.006612, 2.695579, 1.959973], [0.007772, 2.762005, 9.325981], [0.023172, 2.734757, 16.738867], [2.779579, 5.515038, 5.620578], [2.769772, 5.523995, 13.056374], [5.50774, 2.755683, 5.618946], [5.516228, 2.761995, 13.056374], [5.564988, 2.926057, 20.515347], [1.181791, 1.507645, 22.081354], [1.029064, 1.62513, 29.500549], [1.030427, 1.628908, 37.0109], [4.017733, 1.087433, 22.739952], [3.926405, 1.04329, 30.330971], [3.929277, 1.050839, 37.837878], [3.934293, 1.066548, 0.116542], [1.658192, 4.497181, 22.038903], [1.597365, 4.48071, 29.509746], [1.597461, 4.481885, 37.021437], [4.499024, 3.957862, 22.797471], [4.494706, 3.89887, 30.340169], [4.490507, 3.906307, 37.850784], [4.470343, 3.943289, 0.140173], [0.599698, 0.199179, 24.223759], [0.59673, 0.217554, 31.709207], [0.606358, 0.225105, 39.190982], [2.175972, 2.998594, 24.379136], [2.164994, 2.979554, 31.89279], [2.157667, 2.985397, 39.388055], [1.173356, 1.724136, 26.572088], [1.164359, 1.71871, 34.092251], [1.151725, 1.725939, 41.576315], [3.801393, 1.15212, 25.713614], [3.791018, 1.13687, 33.261829], [3.786023, 1.140909, 40.753177], [1.734196, 4.384053, 26.598543], [1.73266, 4.38713, 34.101448], [1.737912, 4.403271, 41.576216], [4.366224, 3.809755, 25.747643], [4.359319, 3.80529, 33.271026], [4.365749, 3.803724, 40.765372], [5.032507, 5.473553, 20.490497], [4.923195, 5.308354, 28.136261], [4.926948, 5.306446, 35.65407], [4.966894, 5.346375, 43.072342], [3.367593, 2.541952, 27.949339], [3.358684, 2.544446, 35.470487], [3.302566, 2.578445, 42.928347], [0.074253, -0.008394, 22.417588], [-0.000115, 0.0, 29.920359], [0.000937, 0.004584, 37.421621], [2.754258, 2.761757, 22.430768], [2.761885, 2.762, 29.920359], [2.760196, 2.76582, 37.425707], [2.808173, 2.814257, -0.039976], [0.00813, 0.003708, 26.165043], [-0.000161, 0.0, 33.681639], [0.015348, -0.004691, 41.132713], [2.770972, 2.777004, 26.163698], [2.761839, 2.762, 33.681639], [2.741692, 2.774554, 41.160516], [2.839603, 5.242546, 24.247712], [2.816826, 5.21452, 31.81329], [2.820535, 5.217527, 39.307605], [5.477814, 2.46176, 24.266585], [5.468898, 2.45252, 31.788708], [5.463704, 2.454133, 39.281994], [2.667819, 0.271952, 20.519564], [2.707402, 0.311307, 28.0264], [2.706852, 0.30948, 35.549988], [2.699946, 0.339794, 43.034945], [0.061745, 3.075736, 28.048427], [0.05478, 3.07148, 35.57457], [0.011359, 3.051267, 43.054994]]}}, "run_times": ["r²SCAN relaxation of a strained layer in the DFT code, 4 runs (20 atoms): 21 to 57 s each on 16 vCPUs (AMD EPYC, Intel Xeon).", "r²SCAN bands and permittivity of a strained layer in the DFT code, 2 runs (20 atoms): 131 to 182 s each on 16 vCPUs (Intel Xeon).", "r²SCAN, HSE06, dielectric-dependent hybrid and spin–orbit levels of a strained layer in the DFT code, 2 runs (20 atoms): 82 to 83 s each on 16 vCPUs (AMD EPYC).", "r²SCAN relaxation of the superlattice (120 atoms): 174 s on 16 vCPUs (Intel Xeon)."]}